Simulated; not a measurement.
{"material": "amorphous Si₈₃Ca₁₇ oxynitride with 47% N", "family": "silicate glasses and oxynitrides", "design": {"base": "Si", "second": "Ca", "second_percent": 17, "third": null, "third_percent": 0, "fourth": null, "fourth_percent": 0, "nitrogen": 47}, "nominal_atomic_percent": {"Ca": 6.85, "N": 28.06, "O": 31.64, "Si": 33.44}, "method": "One cell of this glass, which learned potentials quenched from the melt and DFT then relaxed. One cell's values scatter about the glass's. Springs kept the hot anions from pairing. So fast a quench leaves more disorder than a real glass has, and the composition may really crystallise or unmix. VASP then calculated the cells in r²SCAN+rVV10 at one k-point, without spin. A cell counts as relaxed if no force is over 0.15 eV/Å. A learned potential proposes how the ions follow a strain or a field, and directions in which it slides are pinned. That can leave one cell's modulus a fifth too high. The moduli are Voigt's averages, an upper bound. Neighbours are counted within 1.32 times the cation's usual distance to its three nearest anions, and their means are over the cations. The mean bond length averages each kind of bond's median. The formation energy is from the elements' crystals and molecules, whose runs had their own cutoff and k-meshes, with no correction. The electrons' responses are plain r²SCAN's. The spectrum is of independent electrons on a finer mesh, with the empty bands raised by HSE06's shift. Tauc's line is fitted where α is 30,000 to 200,000 per cm, and no gap is given where it ends well below the cells' lowest transitions. The index is at 633 nm, from ε∞ in a finite field, with that spectrum's dispersion.", "check_against_measurements": {"summary": "Against measurements on dense films and bulk glasses of oxides and oxynitrides, this method's mean error, and its root-mean-square error in a change, were: density 1% low and 5% (45 cases); Young's modulus 18% low and 21% (29 cases); index 1% high and 3% (34 cases); dielectric constant κ 3% low and 37% (76 cases); Tauc gap 13% low and 23% (31 cases, and 1 with no value). Over amorphous materials of all sorts, they were 1% high and 2% for 50 bond lengths, and 1% high and 13% for 53 coordination numbers. No formation energy or thermal conductivity was compared.", "properties": {"density": {"bar": "met", "least_change_taken_as_resolved": "12%"}, "Young's modulus": {"bar": "missed, with an error in a change of 21% (23% among films), against a bar of 11% and 64% for predicting no change", "least_change_taken_as_resolved": "26%"}, "refractive index": {"bar": "missed, with an error in a change of 4.1% among films, against a bar of 3.5% and 19% for predicting no change", "least_change_taken_as_resolved": "7%"}, "dielectric constant κ": {"bar": "missed, with an error in a change of 37% (45% among films), against a bar of 15% and 90% for predicting no change", "least_change_taken_as_resolved": "57%"}, "Tauc gap": {"bar": "missed, with an error in a change of 23%, against a bar of 9% and 39% for predicting no change", "least_change_taken_as_resolved": "26%"}, "mean bond length": {"bar": "missed, with an error in a change of 2.7% among films, against a bar of 2% and 22% for predicting no change", "least_change_taken_as_resolved": "4%"}, "mean coordination number": {"bar": "missed, with an error in a change of 13% (15% among films), against a bar of 10% and 69% for predicting no change", "least_change_taken_as_resolved": "17%"}}}, "atoms_in_the_cell": {"Ca": 7, "N": 28, "O": 31, "Si": 33}, "density_g_per_cm3": 2.632, "youngs_modulus_gpa": 103.605, "mean_coordination": 4.3, "mean_bond_length_angstrom": 1.867, "formation_energy_ev_per_atom": -2.057, "static_dielectric_constant": 7.121, "refractive_index": 1.734, "tauc_gap_ev": 5.52, "bulk_modulus_gpa": 77.837, "shear_modulus_gpa": 40.529, "electronic_dielectric_constant": 2.943, "hse06_gap_between_levels_at_gamma_ev": 4.643, "failures": [], "structure_from_the_learned_potential": {"cubic_cell_side_angstrom": 10.984, "positions_angstrom": {"Ca": [[4.162, 8.54, 10.797], [1.708, 10.376, 4.371], [7.471, 5.526, 7.193], [0.819, 3.983, 9.147], [5.139, 2.617, 7.874], [4.747, 7.724, 3.2], [8.3, 0.783, 3.417]], "N": [[9.08, 5.153, 5.127], [6.12, 4.612, 2.042], [9.558, 2.0, 5.194], [4.551, 2.852, 3.402], [1.525, 0.531, 0.189], [8.23, 7.027, 8.895], [8.703, 5.54, 2.36], [1.647, 7.962, 7.294], [9.788, 7.508, 3.171], [8.211, 3.336, 0.572], [4.142, 2.338, 0.483], [10.496, 9.806, 4.813], [10.786, 7.118, 5.611], [5.487, 9.328, 4.797], [1.42, 3.004, 1.995], [8.795, 1.348, 9.678], [10.038, 0.339, 7.366], [0.317, 4.075, 4.639], [10.971, 6.962, 8.851], [3.461, 0.741, 2.244], [7.875, 10.025, 8.616], [1.148, 5.11, 6.764], [9.67, 8.772, 7.282], [3.265, 3.624, 5.731], [1.962, 8.862, 10.055], [0.812, 6.121, 1.764], [7.887, 10.232, 5.785], [7.273, 3.694, 8.876]], "O": [[4.811, 1.204, 5.561], [3.065, 7.967, 1.759], [7.024, 7.987, 6.862], [5.65, 4.433, 6.564], [3.665, 6.267, 6.379], [3.349, 3.305, 9.014], [9.598, 2.972, 7.715], [4.729, 4.954, 10.702], [10.838, 2.639, 10.882], [5.529, 10.543, 7.258], [10.441, 10.14, 10.02], [3.302, 5.004, 2.287], [2.36, 1.687, 4.479], [8.453, 3.174, 3.258], [1.315, 8.193, 3.611], [6.38, 1.231, 2.205], [9.773, 1.152, 1.382], [3.14, 10.204, 5.916], [0.606, 9.007, 1.27], [4.807, 5.469, 4.266], [5.508, 7.167, 1.129], [9.527, 4.947, 9.865], [0.917, 2.394, 6.758], [0.829, 0.775, 2.673], [2.604, 6.322, 8.865], [2.211, 4.451, 10.979], [4.199, 10.662, 10.747], [7.431, 7.423, 4.424], [7.272, 1.478, 7.442], [9.706, 7.126, 0.325], [7.205, 5.641, 10.85]], "Si": [[10.826, 5.46, 5.544], [8.166, 8.407, 8.035], [7.121, 10.828, 7.289], [6.939, 8.756, 5.38], [1.523, 3.642, 5.873], [9.61, 10.089, 6.188], [2.304, 6.377, 7.223], [4.383, 4.957, 5.782], [0.476, 1.617, 1.173], [7.814, 4.112, 2.047], [3.675, 3.712, 10.53], [1.836, 4.658, 1.586], [5.821, 5.684, 0.678], [9.411, 10.855, 8.983], [9.575, 6.621, 9.763], [10.79, 8.243, 4.309], [1.578, 7.662, 9.052], [10.949, 7.713, 7.238], [3.262, 0.722, 0.465], [10.309, 1.879, 6.675], [1.511, 7.817, 1.989], [10.05, 6.504, 1.778], [8.641, 6.42, 3.871], [9.28, 2.094, 0.136], [2.153, 1.712, 2.849], [3.862, 2.274, 4.833], [4.901, 1.756, 2.037], [7.985, 4.397, 10.212], [4.673, 10.444, 5.819], [9.571, 3.502, 4.49], [0.904, 9.887, 10.847], [8.217, 2.398, 8.442], [4.696, 4.459, 2.966]]}}, "structure_relaxed_by_dft": {"cubic_cell_side_angstrom": 10.975, "positions_angstrom": {"Ca": [[4.151, 8.488, 10.77], [1.72, 10.368, 4.327], [7.498, 5.525, 7.179], [0.844, 3.976, 9.129], [5.134, 2.63, 7.863], [4.715, 7.732, 3.204], [8.297, 0.791, 3.41]], "N": [[9.096, 5.133, 5.095], [6.113, 4.592, 2.04], [9.586, 1.981, 5.171], [4.53, 2.859, 3.409], [1.511, 0.523, 0.2], [8.21, 7.03, 8.892], [8.686, 5.533, 2.35], [1.652, 7.956, 7.308], [9.792, 7.479, 3.177], [8.199, 3.337, 0.56], [4.118, 2.319, 0.497], [10.502, 9.795, 4.805], [10.783, 7.106, 5.609], [5.472, 9.303, 4.797], [1.395, 3.019, 2.012], [8.793, 1.364, 9.648], [10.037, 0.342, 7.357], [0.341, 4.065, 4.63], [10.952, 6.957, 8.838], [3.435, 0.738, 2.278], [7.875, 10.032, 8.593], [1.186, 5.12, 6.742], [9.659, 8.761, 7.258], [3.291, 3.627, 5.75], [1.949, 8.844, 10.074], [0.812, 6.119, 1.752], [7.879, 10.228, 5.77], [7.258, 3.705, 8.853]], "O": [[4.805, 1.182, 5.549], [3.055, 7.982, 1.745], [7.02, 7.978, 6.851], [5.686, 4.432, 6.546], [3.7, 6.273, 6.403], [3.339, 3.295, 9.004], [9.581, 2.987, 7.677], [4.725, 4.933, 10.692], [10.836, 2.645, 10.871], [5.516, 10.514, 7.246], [10.418, 10.129, 10.011], [3.299, 5.017, 2.288], [2.34, 1.711, 4.502], [8.465, 3.159, 3.246], [1.325, 8.17, 3.607], [6.367, 1.235, 2.227], [9.755, 1.152, 1.368], [3.118, 10.19, 5.901], [0.581, 9.009, 1.284], [4.801, 5.478, 4.265], [5.477, 7.142, 1.152], [9.514, 4.947, 9.85], [0.932, 2.407, 6.784], [0.807, 0.792, 2.686], [2.623, 6.328, 8.878], [2.208, 4.437, 10.97], [4.181, 10.613, 10.787], [7.435, 7.419, 4.417], [7.252, 1.485, 7.421], [9.697, 7.12, 0.324], [7.192, 5.648, 10.839]], "Si": [[10.837, 5.451, 5.528], [8.161, 8.41, 8.027], [7.106, 10.823, 7.269], [6.931, 8.746, 5.37], [1.544, 3.636, 5.868], [9.606, 10.087, 6.171], [2.325, 6.387, 7.227], [4.403, 4.961, 5.786], [0.465, 1.614, 1.178], [7.807, 4.098, 2.042], [3.67, 3.689, 10.528], [1.831, 4.66, 1.586], [5.813, 5.667, 0.684], [9.404, 10.859, 8.965], [9.56, 6.62, 9.755], [10.789, 8.231, 4.307], [1.57, 7.652, 9.059], [10.945, 7.713, 7.228], [3.242, 0.697, 0.494], [10.318, 1.877, 6.665], [1.501, 7.814, 1.974], [10.032, 6.494, 1.774], [8.638, 6.403, 3.869], [9.27, 2.101, 0.12], [2.134, 1.736, 2.864], [3.86, 2.271, 4.841], [4.88, 1.754, 2.055], [7.967, 4.402, 10.196], [4.658, 10.42, 5.809], [9.593, 3.486, 4.472], [0.888, 9.88, 10.844], [8.205, 2.412, 8.415], [4.691, 4.461, 2.965]]}}, "run_times": ["melt and quench on the learned potential PET-MAD-S 1.6 (with VASP's single points, to correct its pressure), 6 runs (99 to 102 atoms): 4,799 to 7,822 s each on 4 vCPUs (AMD EPYC).", "r²SCAN+rVV10 relaxation in VASP, 6 runs (99 to 102 atoms): 370 to 871 s each on 16 vCPUs (AMD EPYC, Intel Xeon).", "r²SCAN response to a field in VASP, 4 runs (99 to 102 atoms): 1,213 to 2,561 s each on 16 vCPUs (AMD EPYC).", "r²SCAN+rVV10 force constants in VASP, 4 runs (99 to 102 atoms): 611 to 933 s each on 16 vCPUs (AMD EPYC).", "r²SCAN+rVV10 elastic constants in VASP, 6 runs (99 to 102 atoms): 631 to 1,368 s each on 16 vCPUs (AMD EPYC, Intel Xeon).", "HSE06 levels in VASP, 4 runs (99 to 102 atoms): 121 to 175 s each on 16 vCPUs (AMD EPYC).", "r²SCAN optical spectrum in VASP, 4 runs (99 to 102 atoms): 532 to 780 s each on 16 vCPUs (AMD EPYC)."]}